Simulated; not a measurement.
{"property": "energy of a planar fault", "host": "Ge", "host_structure": "diamond-cubic", "fault": "coherent twin boundary on (1 1 1)", "condition": "10×10²⁰ free electrons per cm³", "series": ["The coherent twin boundary on (1 1 1) in diamond-cubic Ge, by free carriers"], "definition": "The energy is the excess over the perfect crystal, for each unit of the fault's area. The carriers have a uniform background of opposite charge in place of dopants, in the neutral crystal's lattice. The smearing weakens their binding, and a deep level can draw only on the carriers of this short cell.", "method": "r²SCAN, with plane waves and PAW, in a periodic cell of 44 atoms with no vacuum, and two boundaries in its 72 Å. The stacking defines the structure, so none was searched for. The atoms and the cell relaxed along the normal, keeping the threefold symmetry. The plane waves faded out smoothly about a cutoff of 360 eV, with Gaussian smearing of 0.1 eV, and energies are taken to zero width. It was relaxed on 13×13×1 k-points, and its energy is on 25×25×2. The DFT code's search for lower electronic states ran on each final structure, and included magnetic ones. HSE06, PBEsol and LDA repeated it as single points on r²SCAN's structures, at 300, 300 and 300 eV. The structures were scaled by 1.000 for PBEsol and 0.991 for LDA, which brings the pure host to that functional's own volume. HSE06 took the coarser mesh, and its energies add r²SCAN's change from that to the finer one. There is no spin–orbit coupling, and no vibration or temperature. Neighbours are listed out to 3.00 Å, or to 1.22 times the nearest one's distance if that is more.", "known_errors": "Against measured intrinsic, I2 and single Shockley faults in 20 semiconductors, the median error was 10% (6 mJ/m²) in r²SCAN, 11% in HSE06, 18% in PBEsol and 29% in LDA. r²SCAN missed by a factor of 1.7 to 4.6 in ZnO, where it was low, and in GaN, InN, BeO, ZnS and ZnSe, where it was high. Other stackings' energies weren't checked. Cells half as long again moved 14 faults' energies by 1.2 mJ/m² (0.5%) on average, and at most by 9 (2.5%). The effect of strain or of carriers hasn't been checked against measurements.", "fault_energy_mJ_per_m2": {"r2SCAN": 22.7, "HSE06": 18.4, "PBEsol": 18.9, "LDA": 17.5}, "agreement": "The methods agree on the sign. They span 5.2, or 27% of their mean size.", "at_the_fault_r2SCAN": {"energy_for_each_cell_of_the_plane_meV": 19.8, "area_of_that_cell_ang2": 13.95, "on_the_coarser_mesh_mJ_per_m2": 22.3, "expansion_along_the_normal_ang": 0.0, "layers_by_cubic_or_hexagonal_stacking": "ccccchcccccccccchccccc", "nearest_inequivalent_atoms": [{"element": "Ge", "height_ang": -5.33, "stacking": "cubic", "neighbours_ang": "4 Ge at 2.458", "bader_charge_e": -0.02}, {"element": "Ge", "height_ang": -4.51, "stacking": "cubic", "neighbours_ang": "4 Ge at 2.457", "bader_charge_e": -0.02}, {"element": "Ge", "height_ang": -2.05, "stacking": "cubic", "neighbours_ang": "4 Ge at 2.456", "bader_charge_e": -0.02}, {"element": "Ge", "height_ang": -1.24, "stacking": "hexagonal", "neighbours_ang": "3 Ge at 2.457, 1 Ge at 2.473", "bader_charge_e": -0.03}]}, "perfect_crystal_r2SCAN": {"space_group": "Fd-3m (227)", "unstrained_cell_to_which_the_indices_refer": {"a_ang": 5.677, "b_ang": 5.677, "c_ang": 5.677, "alpha": 90.0, "beta": 90.0, "gamma": 90.0}, "bulk_modulus_at_fixed_shape_and_sites_GPa": 72, "unstrained_gap_eV": 0.36, "atoms": [{"element": "Ge", "neighbours_ang": "4 Ge at 2.458", "bader_charge_e": -0.02}]}, "structure_r2SCAN": {"space_group": "P6_3/mmc (194)", "cell_ang": [[4.014, 0.0, 0.0], [2.007, 3.476, 0.0], [0.0, 0.0, 72.104]], "atoms_ang": ["Ge 0.000 0.000 0.000", "Ge 0.000 0.000 2.457", "Ge 4.014 2.317 3.277", "Ge 4.014 2.317 5.734", "Ge 2.007 1.159 6.555", "Ge 2.007 1.159 9.012", "Ge 0.000 0.000 9.832", "Ge 0.000 0.000 12.289", "Ge 4.014 2.317 13.108", "Ge 4.014 2.317 15.562", "Ge 2.007 1.159 16.380", "Ge 2.007 1.159 18.852", "Ge 4.014 2.317 19.670", "Ge 4.014 2.317 22.124", "Ge 0.000 0.000 22.943", "Ge 0.000 0.000 25.400", "Ge 2.007 1.159 26.220", "Ge 2.007 1.159 28.677", "Ge 4.014 2.317 29.497", "Ge 4.014 2.317 31.955", "Ge 0.000 0.000 32.775", "Ge 0.000 0.000 35.232", "Ge 2.007 1.159 36.052", "Ge 2.007 1.159 38.509", "Ge 4.014 2.317 39.329", "Ge 4.014 2.317 41.787", "Ge 0.000 0.000 42.607", "Ge 0.000 0.000 45.064", "Ge 2.007 1.159 45.884", "Ge 2.007 1.159 48.341", "Ge 4.014 2.317 49.160", "Ge 4.014 2.317 51.614", "Ge 0.000 0.000 52.432", "Ge 0.000 0.000 54.904", "Ge 4.014 2.317 55.722", "Ge 4.014 2.317 58.176", "Ge 2.007 1.159 58.995", "Ge 2.007 1.159 61.452", "Ge 0.000 0.000 62.272", "Ge 0.000 0.000 64.729", "Ge 4.014 2.317 65.550", "Ge 4.014 2.317 68.007", "Ge 2.007 1.159 68.827", "Ge 2.007 1.159 71.284"]}, "notes_on_the_results": {"doubts": ["In HSE06 the DFT code warned of excitonic_instability. That is a numerical caution on a cell with little or no gap, and not a finding."]}, "run_times": ["r²SCAN relaxation of the perfect crystal, in the DFT code (2 atoms): 8 s on 8 vCPUs (AMD EPYC).", "r²SCAN relaxation of a fault, with single points of it and of the perfect crystal, in the DFT code (44 atoms): 297 s on 16 vCPUs (AMD EPYC).", "HSE06 single points on r²SCAN's structures, in the DFT code (44 atoms): 65 s on one H200.", "PBEsol search for the perfect crystal's volume, in the DFT code (2 atoms): 3 s on 8 vCPUs (AMD EPYC).", "PBEsol single points on r²SCAN's structures, in the DFT code (44 atoms): 142 s on 16 vCPUs (AMD EPYC).", "LDA search for the perfect crystal's volume, in the DFT code (2 atoms): 4 s on 8 vCPUs (AMD EPYC).", "LDA single points on r²SCAN's structures, in the DFT code (44 atoms): 130 s on 16 vCPUs (AMD EPYC)."]}